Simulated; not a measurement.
{"formula": "Ba3Pd2ScO9", "space_group": "P-3m1", "property": "Bader charges", "method": {"name": "r²SCAN, with Bader's analysis of the density", "program": "our DFT code", "known_error": "In our tests on over 100 crystals, our DFT code's and VASP's mean charges of an element differed by 0.01 e in the median, and by about 0.3 e at most, in perchlorates, where our DFT code's match a calculation with all the electrons."}, "notes": ["Sites are numbered by element in the order of the structure's list, and are given only where an element's atoms differ by 0.05 e or more.", "A Bader charge is not an oxidation state: in a salt it's usually smaller, and in an alloy it also counts how the atoms share the space.", "Our own script averages the atoms' charges, and gives any maximum of the density on a bond between two like atoms of a non-metal or metalloid to those atoms.", "Electrons between the atoms, as in an electride, count as an atom's unless the density has a maximum there.", "The remaining notes are on the crystal's structure and ground state.", "Without a U, r²SCAN can turn an insulating oxide or halide with moments into a metal.", "r²SCAN can give a metal moments that are too large, or that the real one lacks, and can choose the wrong order."], "values": {"mean_charges_e": {"Ba": 1.59, "Pd": 1.57, "Sc": 2.07, "O": -1.11}, "charges_of_unlike_sites_e": {"O1": -1.07, "O2": -1.13}, "mean_basin_volumes_Å3": {"Ba": 21.0, "Pd": 10.4, "Sc": 8.2, "O": 12.1}}, "structure": {"cell": {"a": 5.735, "c": 7.048}, "sites": [["Ba", "1a", 0, 0, 0], ["Ba", "2d", "1/3", "2/3", 0.3257], ["Pd", "2d", "1/3", "2/3", 0.8309], ["Sc", "1b", 0, 0, 0.5], ["O", "3e", 0.5, 0, 0], ["O", "6i", 0.1711, 0.8289, 0.6714]], "relaxed_in": "r²SCAN", "starting_structure": "a calculated one from the Alexandria database"}, "ground_state": {"method": "r²SCAN", "program": "our DFT code", "energy_above_hull_meV_per_atom": 59, "magnetic_order": "ferromagnetic", "kind_of_order_is_decided_in_this_method": false}, "notes_on_the_results": {"notes": ["The remaining notes are on the crystal's structure and ground state.", "The ground state's Fermi level lies about 0.1 eV below a gap of about 0.4 eV, with 1 hole between them for every 15 atoms."]}, "run_times": {"this_property": ["Our DFT code, r²SCAN single point with Bader charges (15 atoms, 525 k-points, spin-polarised): 39 s on 16 vCPUs (AMD EPYC)."]}}